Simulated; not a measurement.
{"what": "The passage of one Na atom through monolayer 1H-MoS₂ with Re in place of one Mo.", "series": ["Metals through monolayer 1H-MoS₂ with Re in place of one Mo (the metal changes)", "Na through openings in monolayer 1H-MoS₂ (the opening changes)"], "method": "Plane-wave PAW DFT in our DFT code, with a smooth cutoff about 450 eV, Gaussian smearing of 0.01 eV, a dipole correction and a search for lower electronic states at each minimum and top. Structures, and every value that names no other method, are from r²SCAN+rVV10 on Γ alone, at its own lattice constant. The values of HSE06+rVV10, rev-vdW-DF2, RPBE are single points at those structures, and not their own minima or saddles. HSE06's rVV10 has our DFT code's own fitted damping. RPBE has no dispersion. Each value under energies includes the change that r²SCAN+rVV10 gave on a Γ-centred 3×3 k-mesh. The periodic cell is neutral, with one guest, and the sheet free-standing, with no substrate, metal film or field. Energies are static, with no zero-point or thermal terms, and with collinear spin and no spin–orbit coupling.", "search": "The learned potential PET-MAD-S 1.6 proposed the structures: it dropped the atom on up to ten spots of each face (or of one, where they're alike) and put it at 16 random places in the sheet, all within 2.4 Å of the defect's middle, and relaxed 8 ways through, of which 3 had their minima relaxed in DFT. The minima and tops given here were then relaxed in r²SCAN+rVV10, with every atom free and the cell fixed, the tops by a climbing elastic band. The atom was also dropped into the widest channel in r²SCAN+rVV10 itself. The path is the lowest over all those hops, which may be joined through copies by symmetry. Hops that looked far lower than the highest weren't climbed. No path was tried on which the atom stays behind in place of one of the sheet's, so a lower route may exist. The landings and the path were chosen on the coarser k-mesh. In choosing the deepest minimum, two more within 0.15 eV of the lowest were also compared on the finer one.", "lab_check": "The barriers are unchecked, as we found no measured one for a metal's passage through a known opening. Against related measurements, mostly on supported sheets or bulk crystals, r²SCAN+rVV10 missed two of our marks. Taking a top under the free atom's energy plus 0.3 eV as passable, it gave 4 of 5 reported outcomes (3 of them inferred with DFT's help), but not the only one that was blocked, Au at bilayer silica. For K on graphene it gave a binding 46% (0.46 eV) stronger, and a height just over 7% lower, than those on graphite, against marks of 25% and 7%. It met our marks on 6 bond lengths in graphene's holes (1.2% off on average; 4 are EXAFS fits of N-doped carbon powders) and on adatoms' sites and magnetism (5 of 6 right, but not Co's site).", "known_errors": "The search can miss a lower path or minimum. A second one, with other random starts and twice the effort, moved 5 of 58 random cases' barriers by over 0.1 eV: one down by 0.4 eV (53%), and four up by 8 to 14%. Another learned potential led DFT to a barrier over 0.1 eV lower in 2 of 27 (by 4 to 5%), and to such a deeper minimum in 1 of 28 (by 7% of its binding). Cells about twice as large moved 10 barriers by 0.05 eV on average (1.5% of their mean, but 45% of the smallest), and their binding energies by up to 7%, though the cases that depend most on the k-mesh weren't among them. In 4 cases VASP, on the same structures, differed by up to 0.02 eV in the barrier (at most 8%) and up to 0.13 eV in the binding energy (29% of that one).", "definitions": "A minimum counts if the guest has pulled none of the sheet's atoms from its place and lies within 3.2 Å of the defect's axis, or else only where no other was found. A landing is the lowest such one that an atom dropped from that side relaxed into, which can lie within the sheet, or at which the proposed paths stopped at over 2.1 Å from the middle on that side, if the way from there has the same top. A barrier is the path's top over that landing, so it leaves out the energy to get away again afterwards. The binding energy is the free atom's and the empty sheet's, less that of the deepest minimum that counts, which needn't lie on the path. A height is over the sheet's middle plane, as that lies about the atom. The solid metal is bcc Na.", "empty_sheet": {"cell": "Mo26S54Re1", "unstrained_lattice_constant_A": 3.172, "faces_are_alike": true, "widest_straight_channel_radius_to_the_nuclei_A": 1.83, "cell_moment_muB": {"r²SCAN+rVV10": 1.0, "HSE06+rVV10": 1.0, "rev-vdW-DF2": 1.0, "RPBE": 1.0}, "about_the_moments": "On the finer k-mesh r²SCAN+rVV10 gives the cell 0.78 μB, so these moments, and the splitting of any levels, come partly from the coarser one.", "highest_filled_and_lowest_empty_level_from_the_upper_vacuum_eV": {"r²SCAN+rVV10": [-4.59, -4.41], "HSE06+rVV10": [-4.72, -4.29]}, "about": "This is the lowest form that was found from starts near the plain cut. One whose atoms have hopped to other sites could be lower.", "largest_move_as_the_opening_relaxed_A": 0.03}, "free_atom_moment_muB": {"r²SCAN+rVV10": 1.0, "HSE06+rVV10": 1.0, "rev-vdW-DF2": 1.0, "RPBE": 1.0}, "energies": {"barrier_from_above_eV": {"r²SCAN+rVV10": 7.26, "HSE06+rVV10": 7.06, "rev-vdW-DF2": 7.17, "RPBE": 7.37}, "binding_energy_eV": {"r²SCAN+rVV10": 1.68, "HSE06+rVV10": 1.74, "rev-vdW-DF2": 1.43, "RPBE": 1.13}, "top_over_the_free_atom_eV": {"r²SCAN+rVV10": 5.58, "HSE06+rVV10": 5.31, "rev-vdW-DF2": 5.75, "RPBE": 6.25}, "deepest_minimum_over_the_solid_metal_eV": {"r²SCAN+rVV10": -0.54}, "top_over_the_solid_metal_eV": {"r²SCAN+rVV10": 6.71}, "deepest_minimum_over_an_adatom_on_the_perfect_sheet_eV": {"r²SCAN+rVV10": -0.18, "HSE06+rVV10": -0.28, "rev-vdW-DF2": -0.24, "RPBE": -0.26}, "top_over_an_adatom_on_the_perfect_sheet_eV": {"r²SCAN+rVV10": 7.07, "HSE06+rVV10": 6.78, "rev-vdW-DF2": 6.93, "RPBE": 7.12}}, "agreement": {"barrier_from_above": "The 4 functionals span 0.31 eV (4% of r²SCAN+rVV10's value), and agree on the sign.", "binding_energy": "The 4 functionals span 0.61 eV (36% of r²SCAN+rVV10's value), and agree on the sign.", "top_over_the_free_atom": "The 4 functionals span 0.94 eV (17% of r²SCAN+rVV10's value), and agree on the sign."}, "rates": {"about": "log₁₀ of the passages a second of an atom at the upper landing, by Arrhenius's law with an assumed, and not calculated, attempt frequency of 10¹³ per second. It leaves out getting away on the far side, and the atom's leaving by easier ways.", "at_100_C": {"r²SCAN+rVV10": -85.1, "HSE06+rVV10": -82.4, "rev-vdW-DF2": -83.8, "RPBE": -86.5, "spread_in_decades": 4.2}, "at_400_C": {"r²SCAN+rVV10": -41.4, "HSE06+rVV10": -39.9, "rev-vdW-DF2": -40.7, "RPBE": -42.2, "spread_in_decades": 2.3}}, "landing_from_above": {"height_A": 3.57, "nearest_neighbours_A": {"S": [2.74, 2.75, 2.78]}, "guest_hirshfeld_moment_muB": 0.0, "guest_bader_charge_e": 0.91, "largest_move_of_a_sheet_atom_A": 0.21, "cell_moment_muB": {"r²SCAN+rVV10": 0.0, "HSE06+rVV10": 0.0, "rev-vdW-DF2": 0.0, "RPBE": 0.0}, "highest_filled_and_lowest_empty_level_from_the_upper_vacuum_eV": {"r²SCAN+rVV10": [-3.89, -3.59], "HSE06+rVV10": [-4.21, -3.47]}}, "top_of_the_path": {"height_A": -0.0, "nearest_neighbours_A": {"Re": [2.36], "S": [2.36, 2.36, 2.88, 2.88, 2.89, 2.89], "Mo": [2.8, 2.81, 3.3, 3.31]}, "guest_hirshfeld_moment_muB": 0.03, "guest_bader_charge_e": 0.77, "sheet_bonds_opened": ["Mo–Re from 3.18 to 4.94 Å", "Mo–Re from 3.18 to 4.94 Å", "Re–S from 2.38 to 4.35 Å", "Re–S from 2.38 to 4.35 Å"], "sheet_bonds_made": ["Re–S from 3.99 to 2.43 Å", "Re–S from 3.99 to 2.43 Å"], "largest_move_of_a_sheet_atom_A": 1.68, "cell_moment_muB": {"r²SCAN+rVV10": 0.0, "HSE06+rVV10": 0.0, "rev-vdW-DF2": 0.0, "RPBE": 0.0}, "highest_filled_and_lowest_empty_level_from_the_upper_vacuum_eV": {"r²SCAN+rVV10": [-5.51, -5.1], "HSE06+rVV10": [-5.79, -4.97]}, "energy_of_bending_the_sheet_alone_eV": 6.79}, "path": {"about": "From above to below, in r²SCAN+rVV10, without the finer mesh. Energies count from the landing from above, and the images' include the smearing's entropy.", "steps": [{"minimum_eV": 0.0, "height_A": 3.57, "nearest_neighbours_A": {"S": [2.74, 2.75, 2.78]}}, {"hop": "not climbed, as it looked far lower than the highest"}, {"minimum_eV": 0.04, "height_A": 3.6, "nearest_neighbours_A": {"S": [2.77, 2.77, 2.77]}}, {"hop": "climbed", "top_eV": 7.3, "images_height_A": [3.6, 3.05, 2.01, 1.11, -0.0, -1.03, -2.03, -3.09, -3.6], "images_eV": [0.04, 1.13, 4.77, 6.87, 7.3, 6.93, 4.61, 1.06, 0.04], "images_cell_moment_muB": [0.0, 0.0, 0.0, 0.0, 0.0, 0.0, 0.0, 0.0, 0.0]}, {"minimum_eV": 0.04, "height_A": -3.6, "nearest_neighbours_A": {"S": [2.77, 2.77, 2.77]}}, {"hop": "not climbed, as it looked far lower than the highest"}, {"minimum_eV": 0.0, "height_A": -3.57, "nearest_neighbours_A": {"S": [2.74, 2.75, 2.78]}}], "crosses_this_far_from_the_axis_A": 0.7, "higher_paths_tops_eV": [7.63, 8.9]}, "structures": {"about": "Cartesian positions in Å, from r²SCAN+rVV10, of the guest and of 24 of the sheet's atoms about its way.", "cell": [[14.276, 8.242, 0.0], [-14.276, 8.242, 0.0], [0.0, 0.0, 17.0]], "empty": ["Mo 3.18 0.01 0.00", "S -3.18 1.84 1.56", "S -3.18 1.84 -1.56", "Re 0.00 0.00 0.00", "S 1.57 -0.91 1.54", "S 1.57 -0.91 -1.54", "Mo -1.60 2.75 0.00", "S 0.00 1.81 1.54", "S 0.00 1.81 -1.54", "S -1.59 4.58 1.56", "Mo 1.60 2.75 0.00", "S 3.18 1.84 1.56", "S 3.18 1.84 -1.56", "Mo -1.58 -2.76 0.00", "S 0.00 -3.67 1.56", "S 0.00 -3.67 -1.56", "Mo 1.58 -2.76 0.00", "S -3.17 -3.66 1.56", "S -3.17 -3.66 -1.56", "S -4.76 -0.91 1.56", "S -4.76 -0.91 -1.56", "Mo -3.18 0.01 0.00", "S -1.57 -0.91 1.54", "S -1.57 -0.91 -1.54"], "landing_from_above": ["Na -3.11 0.00 3.57", "Mo 3.19 -0.03 0.00", "S -3.20 1.87 1.56", "S -3.20 1.85 -1.55", "Re 0.19 -0.10 0.00", "S 1.66 -0.95 1.61", "S 1.66 -0.95 -1.60", "Mo -1.65 2.82 0.00", "S -0.03 1.77 1.50", "S -0.04 1.77 -1.50", "S -1.59 4.62 1.57", "Mo 1.58 2.73 0.00", "S 3.17 1.82 1.55", "S 3.17 1.82 -1.56", "Mo -1.57 -2.74 0.00", "S 0.01 -3.66 1.55", "S 0.01 -3.65 -1.55", "Mo 1.62 -2.74 0.00", "S -3.16 -3.64 1.56", "S -3.16 -3.64 -1.55", "S -4.81 -0.93 1.58", "S -4.79 -0.93 -1.57", "Mo -3.28 0.03 0.00", "S -1.54 -0.85 1.49", "S -1.55 -0.84 -1.49"], "top_of_the_path": ["Na -0.59 -0.34 0.00", "Mo 3.60 -0.28 0.00", "S -3.17 1.76 1.53", "S -3.17 1.76 -1.53", "Re 1.46 0.84 0.00", "S 1.78 -0.94 1.54", "S 1.78 -0.94 -1.54", "Mo -1.62 2.80 0.00", "S 0.07 2.01 1.54", "S 0.07 2.01 -1.54", "S -1.58 4.63 1.55", "Mo 1.56 3.26 0.00", "S 3.10 1.79 1.51", "S 3.10 1.79 -1.51", "Mo -1.80 -2.87 0.00", "S -0.06 -3.62 1.53", "S -0.06 -3.62 -1.53", "Mo 1.62 -2.80 0.00", "S -3.34 -3.78 1.57", "S -3.34 -3.78 -1.57", "S -4.94 -1.00 1.57", "S -4.94 -1.00 -1.57", "Mo -3.39 -0.12 0.00", "S -2.02 -1.17 1.69", "S -2.02 -1.17 -1.69"]}, "run_times": ["relaxation with r²SCAN+rVV10 in our DFT code (3 atoms): 6 s on 8 vCPUs (AMD EPYC).", "starting structures, relaxed by the learned potential PET-MAD-S 1.6 (81 atoms): 41 s on 4 vCPUs (AMD EPYC).", "r²SCAN+rVV10 relaxations in our DFT code, with searches for lower electronic states, 10 runs (81 to 82 atoms): 72 to 627 s each on 16 vCPUs (AMD EPYC, Intel Xeon).", "a search for resting places and paths, by the learned potential PET-MAD-S 1.6 (82 atoms): 1,011 s on 8 vCPUs (Intel Xeon).", "r²SCAN+rVV10 climbing elastic band in our DFT code, with a search for lower electronic states at its top, 3 runs (82 atoms): 2,278 to 3,633 s each on 16 vCPUs (Intel Xeon).", "single points in our DFT code, with searches for lower electronic states, by r²SCAN+rVV10, rev-vdW-DF2, RPBE, 6 runs (1 to 82 atoms): 30 to 3,010 s each on 16 vCPUs (AMD EPYC, AMD EPYC 9755, Intel Xeon, Intel Xeon 6975P-C).", "HSE06+rVV10 single point in our DFT code, started from r²SCAN+rVV10's, with searches for lower electronic states, 2 runs (82 atoms): 48 to 55 s each on one H100.", "single points in our DFT code, with searches for lower electronic states, by r²SCAN+rVV10 (81 atoms): 606 s on 16 vCPUs (Intel Xeon).", "HSE06+rVV10 single point in our DFT code, started from r²SCAN+rVV10's, with searches for lower electronic states, 2 runs (1 to 81 atoms): 17 to 29 s each on one H200.", "r²SCAN+rVV10 relaxation of the solid metal in our DFT code (1 atoms): 9 s on 8 vCPUs (AMD EPYC)."]}